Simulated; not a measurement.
{"formula": "NaAgUSe3", "space_group": "Cmcm", "property": "magnetic ordering temperature, exchange couplings and magnons", "method": {"name": "r²SCAN+rVV10 fit to collinear orders' energies, with a classical Monte Carlo", "program": "The DFT code and UppASD 6.0.2", "known_error": "Our tests had too few crystals with such spins to give its error."}, "notes": ["The couplings are from the energies of collinear orders, with the relaxed crystal held. 12 runs were made, in cells of up to 24 atoms. The k-meshes have 32 to 80 points. The order's distortion, which is averaged out of the structure, is left out of these runs too. It lowers the calculated order, so the model can understate that order's stability and its ordering temperature.", "The Curie–Weiss temperature is much rougher than an ordering temperature, and can have the wrong sign where couplings compete.", "With the same couplings, quantum spins S would have mean-field and Curie–Weiss temperatures (S + 1)/S times as large as these classical ones.", "The remaining notes are on the crystal's structure and ground state.", "A partly filled 5f shell has several states in r²SCAN, and a calculation can end in one that is up to 0.1 eV per atom above the lowest, with another gap and another ranking of the magnetic orders.", "The ground state's moments on uranium are the spins alone, without the orbital moments that spin–orbit coupling brings. The real moments on uranium, and their order, may be quite different, or they may vanish.", "r²SCAN puts the filled 5f levels of uranium too high and the empty ones too low, so the real gap may be much wider than r²SCAN's.", "r²SCAN+rVV10 can choose the wrong magnetic order, or give one to a crystal that really has none."], "caution": "Some of these results are doubtful; see the notes after them.", "values": {"neel_temperature_K": null}, "structure": {"cell": {"a": 4.185, "b": 13.396, "c": 10.801}, "sites": [["Na", "4c", 0, 0.2485, 0.25], ["Ag", "4c", 0, 0.5346, 0.25], ["U", "4a", 0, 0, 0], ["Se", "4c", 0, 0.9142, 0.25], ["Se", "8f", 0, 0.3606, 0.5507]], "relaxed_in": "r²SCAN+rVV10", "starting_structure": "a calculated one from the Open Quantum Materials Database"}, "ground_state": {"method": "r²SCAN+rVV10", "program": "dft", "energy_above_hull_meV_per_atom": 14, "magnetic_order": "antiferromagnetic"}, "notes_on_the_results": {"notes": ["Those differ slightly, which adds to the error of any difference between the runs, and can by itself fail a check.", "Because of the f moments of U, none of the figures below is given as a value.", "They are fitted to E = −Σ J e·e over pairs of unit vectors, so a positive J favours parallel spins. There are 4 couplings, out to 7.0 Å, which take in those of longer bonds. The model lacks a coupling between spins two steps apart along a row of neighbours, at 8.4 Å, which no order in a merely doubled cell can show. The fit misses the energies by 0.08 meV per spin, where those energies span 8.4 meV per spin. So large a misfit could hide weak couplings that matter, so the results are rough. The spins are U 2.0 μB, by the orders' net moments. Spin–orbit coupling is left out, and the functional describes the f moments of U badly, so what follows may be far from the truth.", "The chief couplings in meV, each with the first atom's number of such neighbours and how their spins lie: U–U −0.47 (2 at 4.18 Å, opposed), +3.65 (2 at 5.40 Å, parallel), −0.10 (4 at 6.83 Å, opposed), −0.07 (4 at 7.02 Å, half opposed).", "All of one atom's couplings add up to: U +8.63 meV. In such a sum each counts as positive where it favours this order. In the model, parallel spins lie 1.5 meV per spin above this order, with the structure held.", "This order isn't quite stable in the model, but cooling it in UppASD finds nothing that is lower by a thousandth of its energy.", "In a classical Monte Carlo (UppASD) it orders at 5.4 K, against 33 K in mean field. In two directions or three the order has next to no stiffness against a slow twist, since its couplings are weak there, or cancel. The Monte Carlo's figure then rests on what little holds the order together, and on the shape of the sample that was simulated, so it isn't given as a value. Whether and where the real crystal orders would also depend on quantum fluctuations and on the anisotropy, which is left out. The Curie–Weiss temperature is +22 K for these classical spins.", "Magnons, by UppASD's linear spin-wave theory without anisotropy: their band is 16 meV wide, and long waves travel at 2.8 km/s in the fastest direction. The long waves' speed in the slowest direction couldn't be settled.", "The remaining notes are on the crystal's structure and ground state.", "In its magnetic order, a distortion strains the crystal by up to 0.3% and shifts atoms by up to 0.01 Å, which is averaged out in the structure that is given."]}, "run_times": {"this_property": ["r²SCAN+rVV10 single point, 10 runs (24 atoms, spin-polarised): from 36 s (32 k-points) to 1.7 min (40 k-points) on 16 vCPUs (Intel Xeon), summing to 10 min.", "r²SCAN+rVV10 single point (12 atoms, 80 k-points, spin-polarised): 1.9 min on 4 vCPUs (Intel Xeon).", "r²SCAN+rVV10 single point (12 atoms, 80 k-points, spin-polarised): 44 s on 16 vCPUs (Intel Xeon).", "UppASD, classical Heisenberg Monte Carlo temperature scan with the model's ground state and spin waves (4 spins and 24 couplings per cell, supercells of some thousands of spins): 36 s on 16 vCPUs (Intel Xeon).", "Together these used 3.3 vCPU-hours."]}}